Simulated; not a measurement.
{"formula": "Y4CoInGe4", "space_group": "C2/m", "property": "band gap", "method": {"name": "HSE06, without phonons or spin–orbit coupling", "program": "dft", "known_error": "In our tests HSE06 closed several narrow gaps, of up to 0.3 eV, and an optical one of 0.75 eV. A zero can also be false where the real crystal has a lower symmetry."}, "notes": ["The remaining notes are on the crystal's structure and ground state.", "r²SCAN can give a metal moments that are too large, or that the real one lacks, and can choose the wrong order."], "values": {"band_gap_eV": 0.0}, "structure": {"cell": {"a": 20.079, "b": 4.228, "c": 10.28, "beta": 104.98}, "sites": [["Y", "4i", 0.2778, 0, 0.1488], ["Y", "4i", 0.3671, 0, 0.5063], ["Y", "4i", 0.3692, 0, 0.8557], ["Y", "4i", 0.4597, 0, 0.2303], ["Co", "4i", 0.2407, 0, 0.6073], ["In", "2a", 0, 0, 0], ["In", "2c", 0, 0, 0.5], ["Ge", "4i", 0.0659, 0, 0.2827], ["Ge", "4i", 0.1368, 0, 0.6896], ["Ge", "4i", 0.141, 0, 0.9477], ["Ge", "4i", 0.2026, 0, 0.3595]], "relaxed_in": "r²SCAN", "starting_structure": "a guess, made by putting other elements into another crystal's structure, and relaxing or resizing it with learned potentials"}, "ground_state": {"method": "r²SCAN", "program": "dft", "energy_above_hull_meV_per_atom": 0, "band_gap_eV": 0.0, "magnetic_order": "antiferromagnetic"}, "notes_on_the_results": {"notes": ["The valence and conduction bands overlap, by at least 0.20 eV."]}, "run_times": {"this_property": ["HSE06 single point with band energies (40 atoms, 6 k-points, bands at 14 k-points, spin-polarised): 3.6 min on 32 vCPUs (Intel Xeon).", "HSE06 single point (40 atoms, 6 k-points, spin-polarised): 90 s on 32 vCPUs (Intel Xeon).", "Together these used 2.7 vCPU-hours."]}}